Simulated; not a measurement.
{"formula": "CsCoFe2Cl8", "space_group": "P-1", "property": "relaxed structure and formation energy", "method": {"name": "r²SCAN+U+rVV10 (U = 2.3 eV on Co and 2.5 eV on Fe)", "program": "dft", "known_error": "On oxides and halides with a U in our tests, it missed measured formation enthalpies by 0.03 eV per atom and volumes by 2% on average. Its competing phases and elements may have used any of our builds. Put on one zero, their energies agreed within 0.13 meV per atom in nine of ten, but about one magnetic run in fifty ended in another state."}, "notes": ["A learned potential took the relaxation's first steps, and DFT finished it. No distortion of lower symmetry was looked for, except any that an order of spins or orbitals brings, so the crystal may be unstable against one.", "The hull is built from a list of measured and predicted phases of these elements, in the same method. Most of those were relaxed by a learned potential and then loosely by DFT, which in a few left the potential's cell as it was.", "The energies of the metals with a U, and of O₂, F₂ and Cl₂, each have a shift that is fitted to measured formation enthalpies.", "The states at the Fermi level are averaged over about 0.1 eV.", "A label such as Cl1 counts that element's sites, in the structure's order.", "The crystal's structure is within 0.1 Å of space group C2/m.", "The formation energy is relative to bcc Cs, Co's fitted energy, Fe's fitted energy and Cl₂'s fitted energy.", "Our list of phases has no other structure of this formula, so none was compared.", "r²SCAN+U+rVV10 can choose the wrong magnetic order, or give one to a crystal that really has none.", "With a U, an order of the d orbitals can distort a crystal far more than it really does."], "caution": "Some of these results are doubtful; see the notes after them.", "values": {"formation_energy_eV_per_atom": -1.252, "energy_above_hull_meV_per_atom": 94, "band_gap_eV": 0.0, "states_at_fermi_level_per_eV_per_atom": 0.64, "unenhanced_sommerfeld_coefficient_mJ_per_K2_per_mol_of_atoms": 1.51, "density_g_per_cm3": 2.98, "volume_Å3_per_atom": 27.23, "magnetic_order": "ferrimagnetic", "kind_of_order_is_decided_in_this_method": false, "net_moment_μB_per_formula_unit": 6.0, "dimensions_of_bonding": 3, "is_polar": false, "nearest_neighbours_Å": {"Fe–Cl": 2.22, "Co–Cl": 2.41, "Cs–Cl": 3.46}, "neighbours": {"Cs": "10 Cl at 3.46 to 3.94 Å", "Co": "6 Cl (2 at 2.41, 2 at 2.45 and 2 at 2.46 Å) [CoCl₆ octahedron]", "Fe": "4 Cl (1 at 2.22, 1 at 2.27 and 2 at 2.28 Å) [FeCl₄ tetrahedron, angles 101 to 117°]", "Cl1 and Cl3": "1 Fe at 2.28 Å, 1 Co at 2.45 to 2.46 Å (Fe–Cl–Co 124°) and 1 Cs at 3.46 to 3.47 Å", "Cl2": "1 Fe at 2.27 Å and 1 Co at 2.41 Å (Fe–Cl–Co 122°)", "Cl4": "1 Fe at 2.22 Å and 3 Cs (1 at 3.61, 1 at 3.88 and 1 at 3.94 Å)"}, "lowest_mixture_of_other_formulas": [{"formula": "Cs3Fe2Cl9", "space_group": "P6_3/mmc", "share_of_atoms": 0.389, "formation_energy_eV_per_atom": -1.696, "structure_is_from": "the Materials Project"}, {"formula": "CoCl2", "space_group": "R-3m", "share_of_atoms": 0.25, "formation_energy_eV_per_atom": -1.06, "structure_is_from": "the Materials Project"}, {"formula": "FeCl2", "space_group": "C2/m", "share_of_atoms": 0.25, "formation_energy_eV_per_atom": -1.217, "structure_is_from": "the Materials Project"}, {"formula": "FeCl3", "space_group": "R-3", "share_of_atoms": 0.111, "formation_energy_eV_per_atom": -1.054, "structure_is_from": "the Materials Project"}], "energy_above_that_mixture_meV_per_atom": 94}, "structure": {"cell": {"a": 6.141, "b": 6.184, "c": 9.442, "alpha": 80.59, "beta": 80.26, "gamma": 68.51}, "sites": [["Cs", "1a", 0, 0, 0], ["Co", "1b", 0, 0, 0.5], ["Fe", "2i", 0.396, 0.3968, 0.301], ["Cl", "2i", 0.2077, 0.7161, 0.6908], ["Cl", "2i", 0.2351, 0.2358, 0.5053], ["Cl", "2i", 0.2826, 0.7908, 0.308], ["Cl", "2i", 0.3291, 0.3243, 0.0926]], "relaxed_in": "r²SCAN+U+rVV10 (U = 2.3 eV on Co and 2.5 eV on Fe)", "before_relaxation": {"source": "a calculated one from the Alexandria database", "space_group": "C2/m", "cell": {"a": 10.523, "b": 7.032, "c": 9.9, "beta": 97.99}, "sites": [["Cs", "2a", 0, 0, 0], ["Co", "2c", 0, 0, 0.5], ["Fe", "4i", 0.3848, 0, 0.6911], ["Cl", "4i", 0.2296, 0, 0.5135], ["Cl", "4i", 0.3223, 0, 0.8958], ["Cl", "8j", 0.0143, 0.2433, 0.6816]]}}, "notes_on_the_results": {"notes": ["The crystal's relaxation began in space group C2/m with 12 atoms in the primitive cell, and didn't keep that symmetry.", "Through its 6 Cl, Co shares corners with 6 Fe. Through its 4 Cl, Fe shares corners with 3 Co. That count leaves out Cs.", "The magnetic order is undecided, since the lowest states are too close to rank with confidence.", "Occupations of the d shells' natural orbitals, out of 1 for each spin, with U = 2.3 eV on Co and 2.5 eV on Fe: Co, majority 1.00 × 3, 0.99 × 2 and minority 1.00, 0.99, 0.15, 0.13, 0.04; Fe, majority 1.00 × 4, 0.99 and minority 0.62, 0.16, 0.15, 0.12, 0.07.", "The electrons with a U may settle in several states, and this is the lowest that a search found in this cell. The orbitals with a U have less symmetry than the starting structure, and the atoms were free to follow.", "Its Fermi level lies about 0.2 eV above a gap of about 1.2 eV, with 1 electron between them for every 12 atoms, and about 0.1 eV below a gap of about 1.5 eV, with 1 hole between them for every 12 atoms.", "The crystal comes out as a metal with its U, which suits insulators: a U favours moments, and an order of charges or orbitals that would open a gap can be missed."]}, "run_times": {"relaxation_and_ground_state": ["The learned potential PET-OMat, first guess at the structure, which DFT may not use (12 atoms): 8 s on 4 vCPUs (Intel Xeon).", "r²SCAN+U+rVV10 single point, 4 runs (12 atoms, spin-polarised): from 13 s (18 k-points, light settings) to 24 s (30 k-points) on 4 vCPUs, summing to 80 s.", "r²SCAN+U+rVV10 single point, 29 runs: from 12 s (12 atoms, 32 k-points, spin-polarised) to 48 s (24 atoms, 50 k-points, spin-polarised, light settings) on 16 vCPUs, summing to 11 min.", "r²SCAN+U+rVV10 search for the lowest filling of the orbitals, 3 runs (12 atoms, spin-polarised, light settings): from 49 s (12 k-points) to 13 min (9 k-points) on 4 vCPUs, summing to 17 min.", "r²SCAN+U+rVV10 relaxation, 8 runs (spin-polarised): from 35 s (12 atoms, 120 k-points, 3 steps) to 1.9 min (24 atoms, 160 k-points, 2 steps) on 16 vCPUs, summing to 9.9 min.", "r²SCAN+U+rVV10 single point (12 atoms, 100 k-points, spin-polarised, light settings): 11 min on 16 vCPUs (Intel Xeon).", "r²SCAN+U+rVV10 single point with band energies, 2 runs (12 atoms, 320 k-points, spin-polarised): 73 s (bands at 7 k-points) and 88 s (bands at 379 k-points) on 16 vCPUs (Intel Xeon).", "Together these used 11 vCPU-hours."]}}